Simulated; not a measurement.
{"material": "A free film of β (C2/m) Ga2O3 with (100) faces, 6 layers of cations thick, in a 2×1 cell, at its crystal's own lattice, with 1 × (NH3 taken up) on each face of the cell", "series": ["A free film of β (C2/m) Ga2O3 with (100) faces, 6 layers of cations thick, in a 2×1 cell, at its crystal's own lattice, with both faces ended alike. What changes is the ending.", "A free film of β (C2/m) Ga2O3 with (100) faces, 6 layers of cations thick, in a 2×1 cell, at its crystal's own lattice, with n × (NH3 taken up) on each face of the cell. What changes is the number n."], "method": "Plane-wave PAW DFT in VASP 6.6.1, with static nuclei and a 600 eV cutoff, on a neutral periodic film of Ga24O36H6N2 with 14 Å of vacuum and a dipole correction. It was cut from the crystal's r²SCAN+rVV10 structure (indexed on a cell of 12.246, 3.042 and 5.813 Å at 90.0°, 103.8° and 90.0°), with a face of 6.084 × 5.813 Å at 90.0°. Energies are on a 3×3 k-mesh. Levels are on a 3×4 one with Γ, which can miss a band's edge, and so are HSE06's energies, as differences from r²SCAN+rVV10's. One-shot HSE06 is HSE06's energy and levels on r²SCAN+rVV10's orbitals, without self-consistency. There is no vibrational energy, substrate or electrode. The learned potential PET-MAD, with an electrostatic term of ours, relaxed 660 arrangements of a face on 2 cuts of the crystal, with the inside held, and then 38 whole films. It also relaxed 1 start made from the forms that like films take at another thickness or strain, in a smaller cell or in a like compound. With steps from PET-MAD, r²SCAN+rVV10 relaxed 3 structures, and this is the lowest that keeps the phase. The others ended +0.00 and +0.00 eV from it. No larger cell was searched, and no other phase unless this film or a like one fell into it. Its cations were cut only as they can be in the face's smallest cell. Every atom was free, with no symmetry. The other functionals' values are single points on that structure and on its crystal's. By our own marks, a film keeps its phase if at most a twentieth of its middle layers' bonds break, as few are new, and as vectors they lie within 0.35 Å of the crystal's on average. A bond that moves by over 1.2 Å counts as broken.", "known_errors": ["r²SCAN+rVV10's adsorption energies of water, with no vibrations, against 10 heats measured on oxides' powders: 39% off on average (our mark is 25%), and 10 are too large in size; the changes between them are 59% off (mark 50%), and 26 of 33 go the right way. This missed our marks.", "r²SCAN+rVV10's adsorption energies of water and ammonia, with no vibrations, against 6 from thermal desorption off single faces of TiO2 and MgO: 24% off on average (our mark is 25%), and 5 are too large in size; the changes between them are 40% off (mark 50%), and 6 of 6 go the right way. This met our marks.", "r²SCAN+rVV10's surface energies with water, against 7 measured on powders: 62% off on average (our mark is 25%), and 0 are too large in size; the changes between them are 92% off (mark 50%), and 13 of 17 go the right way. This missed our marks.", "The crystals' ionisation energies in HSE06, one-shot or self-consistent, against 9 from photoemission on oxides and GaN: 7% off on average (our mark is 10%), and 3 are too large in size; the changes between them are 71% off (mark 50%), and 24 of 27 go the right way. This missed our marks.", "A search with twice the effort, from another seed, found a lower form, by over 0.02 J/m², in 3 of 34 films with an ending or moved ions that keep their phase. The largest gain was 0.09 J/m², or 8% of their mean surface energy.", "The records give the forms so found, but a film with no such start may have missed as much.", "With hydrogen on the faces, the levels depend on which of several nearly tied arrangements is lowest. In 33 of our first 94 watered films with several forms, those within 0.1 eV of each other differed by over 0.5 eV in the vacuum's step, and by up to 1.9 eV, or 30% of an ionisation energy.", "In PBEsol, Quantum ESPRESSO's energies for each area differ from VASP's by 1.1% on average, in 82 of our bare films.", "On average over the 11 of our bare Ga2O3 films that had both, one-shot HSE06 differs from self-consistent HSE06 by 0.3% in the energy for each area, +0.09 eV (+1.2%) in the ionisation energy and +0.02 eV (+0.5%) in the gap."], "thickness_at_the_crystal's_density_nm": 1.78, "r²SCAN+rVV10_phase": "Of the 56 bonds that its middle has as cut, it has broken 0, and it has made 0 new. As vectors they lie 0.02 Å from the crystal's. The coordination there is 4.9. So it keeps its phase.", "energies": {"about": "The film's energy over that of its crystal and the gases, for the area of its two faces, so it's their mean. The cell takes up 2 NH3, as free molecules at 0 K.", "surface_energy_J_per_m2": {"r²SCAN+rVV10": 0.452, "r²SCAN": 0.299, "PBEsol": 0.224, "LDA": 0.279, "one-shot HSE06": 0.233, "spread_as_percent_of_the_main_value": 50}, "the_compound's_usual_phase": "β (C2/m)", "the_film's_energy_over_that_phase's_crystal_and_the_gases_meV_per_cation": {"r²SCAN+rVV10": 83.1, "r²SCAN": 54.9, "PBEsol": 41.2, "LDA": 51.3, "one-shot HSE06": 42.9}, "coverage": "2.83 × (NH3 taken up) per nm²", "energy_of_the_change_from_the_bare_film_eV": {"for": "each (NH3 taken up)", "r²SCAN+rVV10": -0.964, "r²SCAN": -0.827, "PBEsol": -0.807, "LDA": -1.093, "one-shot HSE06": -0.673, "methods_agree_on_the_sign": "yes"}}, "r²SCAN+rVV10_stress": {"about": "The film's stress beyond its crystal's, as the mean of its two faces. It's positive where a face would shrink, and x is along the cell's first axis.", "surface_stress_N_per_m": {"xx": 2.07, "yy": 1.71, "xy": 0.0}}, "levels_eV": {"the_top's_vacuum_over_the_bottom's": {"r²SCAN+rVV10": 0.0, "r²SCAN": 0.0, "PBEsol": 0.0, "LDA": 0.0}, "about_the_edges": "Against the vacuum beside each face. The film's own edges are its last filled and first empty levels, wherever in the film they lie. The crystal's edges are those of the bulk, placed by the mean potential at the middle layers' cations, so they leave out surface states and confinement.", "the_film's_own_edges": {"r²SCAN+rVV10": {"top": {"ionisation_energy": 4.7, "electron_affinity": 1.77}, "bottom": {"ionisation_energy": 4.7, "electron_affinity": 1.77}, "gap": 2.92}, "one-shot HSE06": {"top": {"ionisation_energy": 5.54, "electron_affinity": 1.48}, "bottom": {"ionisation_energy": 5.54, "electron_affinity": 1.48}, "gap": 4.07}}, "the_crystal's_edges": {"r²SCAN+rVV10": {"top": {"ionisation_energy": 4.69, "electron_affinity": 1.75}, "bottom": {"ionisation_energy": 4.69, "electron_affinity": 1.75}, "gap": 2.94}, "one-shot HSE06": {"top": {"ionisation_energy": 5.54, "electron_affinity": 1.42}, "bottom": {"ionisation_energy": 5.54, "electron_affinity": 1.42}, "gap": 4.12}}, "change_in_the_crystal's_ionisation_energy_from_the_bare_film_as_the_faces'_mean": {"r²SCAN+rVV10": -2.64, "one-shot HSE06": -2.64, "methods_agree_on_the_sign": "yes"}}, "r²SCAN+rVV10_structure": {"about": "Coordinations are Hoppe's effective ones, with their weighted bond lengths. An anion's charge is Bader's, with its hydrogens'. A face's anions are those down to 1.2 Å under its outer layer of cations.", "space_group_within_0.05_A": "P-1", "its_cut_leaves_two_like_faces": true, "the_crystal": {"coordination": 4.9, "bond_A": 1.931, "bader_charge_e": 1.95, "anions": ["8 O on 3 cations at 1.89 Å, -1.30 e", "4 O on 4 cations at 2.01 Å, -1.31 e"]}, "layers_of_cations_from_the_top": {"coordination": [4.7, 4.9, 4.9, 4.9, 4.9, 4.7], "bond_A": [1.936, 1.929, 1.93, 1.93, 1.929, 1.936], "bader_charge_e": [1.92, 1.96, 1.96, 1.96, 1.96, 1.92]}, "spacings_between_them_A": [2.971, 2.95, 2.969, 2.951, 2.971], "their_changes_from_the_crystal's_percent": [0.0, -0.9, -0.1, -0.8, 0.0], "each_face's_anions_and_any_foreign_ones_inside": {"top": ["1 NH3 on 1 cation at 2.12 Å, +0.11 e", "4 O on 3 cations at 1.96 Å, -1.30 e"], "bottom": ["1 NH3 on 1 cation at 2.12 Å, +0.11 e", "4 O on 3 cations at 1.96 Å, -1.30 e"]}, "cell_A": [[6.084, 0.0, 0.0], [0.0, 5.813, 0.0], [0.0, 0.0, 34.6]], "fractional_positions": {"H": "0.4951 0.3288 0.7982; 0.6377 0.5734 0.7967; 0.3648 0.5806 0.7964; 0.8614 0.4080 0.2041; 0.1344 0.4069 0.2040; 0.9987 0.6556 0.2018", "N": "0.4995 0.4916 0.7879; 0.9984 0.4936 0.2125", "O": "0.7565 0.7114 0.7310; 0.2430 0.7114 0.7310; 0.2434 0.2709 0.7304; 0.7561 0.2709 0.7304; 0.4998 0.9885 0.6742; 0.9997 0.9885 0.6732; 0.4995 0.4956 0.6703; 0.9995 0.4958 0.6675; 0.7481 0.2143 0.6140; 0.2512 0.2143 0.6140; 0.7480 0.7690 0.6123; 0.2511 0.7690 0.6123; 0.9995 0.9698 0.5595; 0.4995 0.9689 0.5593; 0.9994 0.5224 0.5574; 0.4994 0.5217 0.5574; 0.2493 0.2390 0.5018; 0.7493 0.2390 0.5017; 0.2493 0.7515 0.4987; 0.7493 0.7515 0.4987; 0.4992 0.4679 0.4430; 0.9992 0.4687 0.4430; 0.9991 0.0214 0.4411; 0.4991 0.0205 0.4409; 0.7505 0.2208 0.3881; 0.2474 0.2208 0.3880; 0.7505 0.7754 0.3864; 0.2473 0.7753 0.3864; 0.4987 0.4930 0.3328; 0.9987 0.4932 0.3301; 0.4987 0.9997 0.3272; 0.9987 0.9998 0.3262; 0.7425 0.7169 0.2700; 0.2551 0.7169 0.2700; 0.2556 0.2764 0.2694; 0.7420 0.2764 0.2694", "Ga": "0.4998 0.4905 0.7268; 0.9998 0.4910 0.7217; 0.7519 0.9902 0.7043; 0.2476 0.9903 0.7042; 0.7453 0.4915 0.6391; 0.2537 0.4915 0.6391; 0.4997 0.0058 0.6177; 0.9996 0.0079 0.6174; 0.2498 0.7317 0.5544; 0.7492 0.7317 0.5544; 0.4993 0.2450 0.5318; 0.9993 0.2458 0.5318; 0.4993 0.7446 0.4686; 0.9993 0.7454 0.4686; 0.7495 0.2587 0.4460; 0.2489 0.2587 0.4460; 0.4990 0.9820 0.3830; 0.9990 0.9839 0.3827; 0.7528 0.4982 0.3612; 0.2445 0.4982 0.3612; 0.2508 0.9976 0.2961; 0.7466 0.9976 0.2961; 0.4989 0.4968 0.2787; 0.9989 0.4976 0.2736"}}, "run_times": ["a search of the faces with the learned potential PET-MAD, 6 runs (30 to 68 atoms): 122 to 322 s each on 16 vCPUs (AMD EPYC).", "relaxations with the learned potential PET-MAD, 3 runs (30 to 68 atoms): 25 to 34 s each on 8 vCPUs (AMD EPYC, Intel Xeon).", "a film's PBEsol single point in Quantum ESPRESSO (30 atoms): 456 s on 16 vCPUs (AMD EPYC).", "a crystal's PBEsol single point in Quantum ESPRESSO (10 atoms): 83 s on 8 vCPUs (AMD EPYC)."]}